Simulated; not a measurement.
{"formula": "CaCu6Zn6", "space_group": "Immm", "property": "orbital make-up of the electronic states", "method": {"name": "r²SCAN, with Löwdin's projections of the states", "program": "our DFT code", "known_error": "In our tests on 61 crystals, our DFT code and VASP agreed within 0.05 eV on a centre and 1 point on a share nine times in ten, but another choice of orbitals often changes a share by 10 to 60% of itself, and typically moves a centre by 0.1 eV, or by 0.3 for an early metal's d and 0.7 for a metal's p."}, "notes": ["Our DFT code projects the states on free atoms' orbitals, made orthogonal by Löwdin's method, and our own script averages over energy, so counts and shares are approximate.", "A shell's centre is the mean energy of the middle 80% of its filled states, over all its element's atoms, and its marks are the means around their 10% and 90% points. Its count includes its share of the bonds, so a formally empty shell has one too.", "In our tests against measurement (in arXiv:1505.05245 and arXiv:2007.11150), r²SCAN put the d states of Zn and Cd 1.6 to 3.2 eV too high.", "Energies are from the Fermi level, and states are counted down to −12 eV, or −17 for Zn 3d. A shell may have gaps between its marks, so its centre is a mean and needn't be a level. Weight in a distant band can pull a mark far out, and the centre too.", "Densities of states are of both spins, and are converged to about 5%, except beside narrow peaks and in dips. Those at the Fermi level are averaged over about 0.1 eV, so beside a steep edge they take in its tail.", "The empty d shell of Ca is projected on for the shares, and not for the counts.", "The d shell of Ca is wide enough to take in part of the neighbours' states, so its weight at the Fermi level can be too high."], "caution": "Some of these results are doubtful; see the notes after them.", "values": {"filled_shells": {"Cu 3d": {"electrons_per_atom": 9.8, "centre_eV": -3.29, "lower_mark_eV": -4.5, "upper_mark_eV": -2.3}, "Zn 3d": {"electrons_per_atom": 10.0, "centre_eV": -7.6, "lower_mark_eV": -8.0, "upper_mark_eV": -7.1}}, "states_at_the_fermi_level_per_eV_per_atom": 0.3, "mean_states_per_eV_per_atom_in_ranges_from_the_fermi_level": {"−1.5 to 0 eV": 0.33, "−0.3 to 0 eV": 0.31, "0 to 0.3 eV": 0.36, "0 to 1.5 eV": 0.31}, "shares_at_the_fermi_level_percent": {"Ca 3d": 13, "Cu 3d": 12, "Zn 3d": 1, "the rest": 74}, "states_at_the_fermi_level_per_eV_per_atom_of_its_element": {"Ca 3d": 0.51, "Cu 3d": 0.076, "Zn 3d": 0.006}}, "structure": {"cell": {"a": 4.881, "b": 8.558, "c": 8.711}, "sites": [["Ca", "2a", 0, 0, 0], ["Cu", "4h", 0, 0.2705, 0.5], ["Cu", "8k", 0.25, 0.25, 0.25], ["Zn", "4g", 0, 0.3481, 0], ["Zn", "4i", 0, 0, 0.3518], ["Zn", "4j", 0.5, 0, 0.2084]], "relaxed_in": "r²SCAN", "starting_structure": "a calculated one from the Alexandria database"}, "ground_state": {"method": "r²SCAN", "program": "our DFT code", "energy_above_hull_meV_per_atom": 12, "magnetic_order": "none"}, "notes_on_the_results": {"notes": ["Within 1.5 eV of the Fermi level the density of states, per eV and atom and averaged over about 0.1 eV, is highest (0.38) at +0.20 eV. Within 1.5 eV of the Fermi level it is lowest (0.20) at the upper end of that range.", "The rest of the states lies in shells that aren't named, such as most elements' outer s, or in no orbital, as between the atoms. At the Fermi level it is so large that the named shells are a poor description. Most metals' empty p shells aren't projected on, so their neighbours' counts and shares take in part of that weight."]}, "run_times": {"this_property": ["Our DFT code, r²SCAN single point with density of states, 2 runs (13 atoms, 8×8×8 k-mesh, 16×16×16 k-mesh for the density of states): 64 to 72 s each on 16 vCPUs (AMD EPYC).", "Of these, the runs added for the analysis of the shells (methods run: r²SCAN) used 17 vCPU-minutes.", "Of these, the runs added for the analysis of the Fermi level (methods run: r²SCAN) used 19 vCPU-minutes.", "A calculation may also rest on runs that weren't added for it."]}}